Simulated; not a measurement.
{"formula": "KInZrF6", "space_group": "P-31c", "property": "relaxed structure and formation energy", "method": {"name": "r²SCAN", "program": "dft", "known_error": "On oxides and halides in our tests, it missed measured formation enthalpies by 0.07 eV per atom and volumes by 1% on average. Its competing phases and elements may have used any of our builds. Put on one zero, their energies agreed within 0.13 meV per atom in nine of ten, but about one magnetic run in fifty ended in another state."}, "notes": ["A learned potential took the relaxation's first steps, and DFT finished it. No distortion of lower symmetry was looked for, except any that an order of spins or orbitals brings, so the crystal may be unstable against one.", "The hull is built from a list of measured and predicted phases of these elements, in the same method. Most of those were relaxed by a learned potential and then loosely by DFT, which in a few left the potential's cell as it was.", "In our tests the cohesive energies of 22 transition metals missed by 0.4 eV per atom on average, and a compound carries its elements' errors in proportion.", "Our list of phases has no other structure of this formula, so none was compared.", "The gap of a halide in r²SCAN is typically 25 to 35% too narrow, by our tests."], "values": {"formation_energy_eV_per_atom": -3.319, "energy_above_hull_meV_per_atom": 87, "cohesive_energy_eV_per_atom": 4.9, "band_gap_eV": 3.59, "gap_is_direct": true, "least_direct_gap_eV": 3.59, "density_g_per_cm3": 3.5, "volume_Å3_per_atom": 18.94, "magnetic_order": "none", "dimensions_of_bonding": 3, "is_polar": false, "nearest_neighbours_Å": {"Zr–F": 2.02, "K–F": 2.69, "In–F": 2.75}, "neighbours": {"K": "6 F at 2.69 Å", "In": "6 F at 2.75 Å [InF₆ octahedron, angles 78 to 102°]", "Zr": "6 F at 2.02 Å [ZrF₆ octahedron]", "F": "1 Zr at 2.02 Å, 1 K at 2.69 Å and 1 In at 2.75 Å"}, "shortest_distances_of_other_pairs_Å": {"K–Zr": 3.77}, "lowest_mixture_of_other_formulas": [{"formula": "KZrF5", "space_group": "P-1", "share_of_atoms": 0.778, "formation_energy_eV_per_atom": -3.844, "structure_is_from": "the Materials Project"}, {"formula": "InF2", "space_group": "C2/c", "share_of_atoms": 0.167, "formation_energy_eV_per_atom": -2.498, "structure_is_from": "Alexandria"}, {"formula": "In", "share_of_atoms": 0.056}], "energy_above_that_mixture_meV_per_atom": 87}, "structure": {"cell": {"a": 6.529, "c": 9.232}, "sites": [["K", "2c", "1/3", "2/3", 0.25], ["In", "2b", 0, 0, 0], ["Zr", "2d", "2/3", "1/3", 0.25], ["F", "12i", 0.0737, 0.4099, 0.6297]], "relaxed_in": "r²SCAN", "before_relaxation": {"source": "a calculated one from the Alexandria database", "space_group": "P-31c", "cell": {"a": 6.594, "c": 9.636}, "sites": [["K", "2c", "1/3", "2/3", 0.25], ["In", "2b", 0, 0, 0], ["Zr", "2d", "2/3", "1/3", 0.25], ["F", "12i", 0.0731, 0.408, 0.6331]]}}, "notes_on_the_results": {"notes": ["Through its 6 F, In shares corners with 6 Zr. Through its 6 F, Zr shares corners with 6 In. That count leaves out K.", "The formation energy is relative to bcc K, tetragonal In, ω-Zr (lower in r²SCAN than its usual form) and F₂ molecules.", "No moments survive from a start with parallel spins.", "The band gap is direct, at Γ."]}, "run_times": {"relaxation_and_ground_state": ["The learned potential PET-MAD, first guess at the structure, which DFT may not use (18 atoms): 12 s on 4 vCPUs (AMD EPYC).", "r²SCAN single point (18 atoms, 24 k-points, spin-polarised): 23 s on 4 vCPUs (Intel Xeon).", "r²SCAN relaxation (18 atoms, 24 k-points, 8 steps): 27 s on 4 vCPUs (Intel Xeon).", "r²SCAN relaxation (18 atoms, 144 k-points, 2 steps): 16 s on 16 vCPUs (Intel Xeon).", "r²SCAN single point with band energies (18 atoms, 24 k-points, bands at 50 k-points): 7 s on 16 vCPUs (Intel Xeon).", "r²SCAN single point with band energies (18 atoms, 24 k-points, bands at 3 k-points): 10 s on 4 vCPUs (Intel Xeon).", "Together these used 11 vCPU-minutes."]}}